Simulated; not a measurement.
{"material": "Bi(0001) on ThO₂(110) (fluorite structure)", "family": "metal films on oxides and halides", "design": {"metal": "Bi(0001)", "substrate": "ThO2(110)"}, "interface": "Bi(0001) on ThO₂(110) (fluorite structure)", "metal_structure": "α-arsenic", "model": "A clean film on a clean face, at 0 K. It is strained to a common cell with at least six of its atoms to a layer, and never to a smaller one or a multiple of that, even where the two lattices match, so it usually meets the face at many different sites. The work of adhesion is the work to part them, or twice the metal's surface energy if that is less. The contact angle follows from it by the Young–Dupré equation.", "method": "r²SCAN+rVV10 with PAW, in the DFT code. The learned potential PET-MAD searched for the face's reconstruction and the film's placing, and DFT relaxed the lowest that it found, with the ceramic's lower half held and the film's outer layers rigid. There is no dipole correction. The metal's surface energy is for the film's own strain, by r²SCAN+rVV10, with its own PAW datasets and a smooth cutoff centred on 330 eV. The crystal was strained in the plane as the film is, and its planes' spacing was relaxed. A slab of eight such planes, with one cell in the plane and so no room to reconstruct, was relaxed along its normal, and counted from that crystal. Left free, its planes had moved sideways by under 0.5 Å. With no strain that method gives 0.31 J/m², against 0.31 at 450 eV in the DFT code. Each material's crystal and the ceramic's surface energy were calculated once beforehand, and aren't among this design's timed runs. The crystals are from the DFT code, and a surface energy whose method isn't given above is from the DFT code.", "check_against_measurements": {"summary": "The work of adhesion was compared with published wetting, mostly read at second hand (Harding 1970, Ogino 1973, Li 1992, Gladkikh 2015, and others). Nearly all is of liquid drops, whose works were divided by 0.78, the median ratio of the liquids' measured tensions to the calculated surface energies. On 46 pairs, changes were 0.73 J/m² off, against 0.84 for predicting none, but changes of substrate alone were no better than predicting none, and Fe, Co and Ni on silica came out about 1 J/m² too low. So the least change is supported only for a change of metal. A single contact angle, fitted to all pairs, does better, at 0.60. Pairs that reacted in the laboratory were left out, though some are allowed here, such as Ti on MgO. The angle was not scored, and the height and the barrier are unchecked. Three pairs that were found later, on Y₂O₃ and BaTiO₃, were missed by 0.4 to 0.6 J/m², and leave those figures nearly as they are. Only 16 of the listed crystals were compared, so the rest are unchecked, as are films of Sb, Bi and compounds.", "properties": {"work of adhesion": {"bar": "missed, with an error in a change of 0.73 J/m² where at most 0.45 was allowed, and 73% of signs right where 80% were needed", "least_change_taken_as_resolved": "0.8 J/m²"}}, "failed": {"a work of adhesion's change between two substrates": "an error in a change of 0.68 J/m², against a bar of 0.45 and 0.60 for predicting no change"}}, "warnings": ["There is no spin–orbit coupling, which weakens the bonds of metallic bismuth, and lowers the conduction edge of a compound of lead or bismuth."], "caution": "Some of these results are doubtful; see the notes after them.", "work_of_adhesion_J_per_m2": 0.48, "work_to_part_J_per_m2": 0.48, "work_to_part_before_sides_relax_J_per_m2": 0.77, "work_to_part_by_PET_MAD_J_per_m2": 0.28, "given_back_as_sides_relax_J_per_m2": {"film": 0.15, "ceramic": 0.14}, "contact_angle_degrees": 69, "metal_surface_energy_J_per_m2": 0.35, "ceramic_surface_energy_mean_of_both_faces_J_per_m2": 1.63, "first_layer_above_highest_ceramic_atom_angstrom": 2.61, "first_layer_to_nearest_ceramic_atom": {"Bi–O": {"least_angstrom": 2.28, "mean_angstrom": 3.17, "film_atoms": 7, "film_atoms_near_the_least": 1, "near_means_within_angstrom": 0.35}, "Bi–Th": {"least_angstrom": 3.41, "mean_angstrom": 3.6, "film_atoms": 7, "film_atoms_near_the_least": 5, "near_means_within_angstrom": 0.35}}, "in_the_top_angstrom_of_a_cell_of_the_bare_face": "2 O and 1 Th", "area_angstrom2": 132.4, "film_principal_strains": [0.0593, 0.0091], "angle_as_laid_between_film_shortest_in_plane_bond_and_face_shortest_repeat_degrees": 31.2, "k_mesh": [3, 2, 1], "electron_barrier_with_HSE06_edges_eV": 3.34, "ceramic_HSE06_gap_on_its_mesh_eV": 6.26, "barrier_range_over_the_middle_atoms_eV": 0.39, "barrier_definition": "The bulk's HSE06 conduction edge, lined up on the electrostatic potential at the slab's middle atoms, less the slab's r²SCAN+rVV10 Fermi level. The range is the span of those atoms' line-ups. That span is between single sites of a thin, relaxed slab, and isn't the mean's error. In 173 test designs the innermost atoms alone moved the mean by at most about 0.25 eV.", "crystals": ["Bi is indexed in R-3m, with a = 4.521 Å, c = 12.034 Å, as DFT relaxed it. It started from the Crystallography Open Database's entry 9009658, which PET-MAD relaxed first."], "structure_relaxed_by_PET_MAD": {"cell_angstrom": [[-7.901, 0.0, 0.0], [-3.951, -16.761, 0.0], [0.0, 0.0, 31.77]], "elements": ["O", "O", "O", "O", "O", "O", "Th", "Th", "Th", "Th", "Th", "Th", "O", "O", "O", "O", "O", "O", "O", "O", "O", "O", "O", "O", "Th", "Th", "Th", "Th", "Th", "Th", "O", "O", "O", "O", "O", "O", "O", "O", "O", "O", "O", "O", "Th", "Th", "Th", "Th", "Th", "Th", "O", "O", "O", "O", "O", "O", "O", "O", "O", "O", "O", "O", "Th", "Th", "Th", "Th", "Th", "Th", "O", "O", "O", "O", "O", "O", "O", "O", "O", "O", "O", "O", "Th", "Th", "Th", "Th", "Th", "Th", "O", "O", "O", "O", "O", "O", "Bi", "Bi", "Bi", "Bi", "Bi", "Bi", "Bi", "Bi", "Bi", "Bi", "Bi", "Bi", "Bi", "Bi", "Bi", "Bi", "Bi", "Bi", "Bi", "Bi", "Bi", "Bi", "Bi", "Bi", "Bi", "Bi", "Bi", "Bi", "Bi", "Bi", "Bi", "Bi", "Bi", "Bi", "Bi", "Bi", "Bi", "Bi", "Bi", "Bi", "Bi", "Bi"], "positions_angstrom": [[-5.926, -6.901, 5.5], [-5.926, -1.314, 5.5], [-1.975, -6.901, 5.5], [-1.975, -1.314, 5.5], [-5.926, -12.488, 5.5], [-9.876, -12.488, 5.5], [-7.9, -11.173, 5.588], [-7.9, -5.586, 5.588], [-3.95, -11.173, 5.588], [-3.95, -5.586, 5.588], [-7.9, -16.76, 5.588], [-11.851, -16.76, 5.588], [-5.926, -9.858, 5.5], [-5.926, -4.271, 5.5], [-9.876, -9.858, 5.5], [-1.975, -4.271, 5.5], [-5.926, -15.445, 5.5], [-9.876, -15.445, 5.5], [-7.901, -9.792, 7.403], [-7.901, -4.206, 7.403], [-3.95, -9.792, 7.403], [-3.95, -4.206, 7.403], [-7.901, -15.379, 7.403], [-3.95, -15.379, 7.403], [-5.925, -8.38, 7.338], [-5.925, -2.793, 7.338], [-9.876, -8.38, 7.338], [-1.975, -2.793, 7.338], [-5.925, -13.967, 7.338], [-9.876, -13.967, 7.338], [-7.901, -6.968, 7.403], [-7.901, -1.381, 7.403], [-3.95, -6.968, 7.403], [-3.95, -1.381, 7.403], [-7.901, -12.554, 7.403], [-3.95, -12.554, 7.403], [-5.926, -6.984, 9.384], [-5.926, -1.397, 9.384], [-1.975, -6.984, 9.384], [-1.975, -1.397, 9.384], [-5.926, -12.57, 9.384], [-9.876, -12.57, 9.384], [-7.901, -11.174, 9.384], [-7.901, -5.587, 9.384], [-3.95, -11.174, 9.384], [-3.95, -5.587, 9.384], [-3.95, 0.0, 9.384], [0.0, 0.0, 9.384], [-5.926, -9.777, 9.384], [-5.926, -4.19, 9.384], [-9.876, -9.777, 9.384], [-1.975, -4.19, 9.384], [-5.926, -15.364, 9.384], [-9.876, -15.364, 9.384], [-7.904, -9.79, 11.361], [-7.903, -4.21, 11.368], [-3.954, -9.797, 11.367], [-3.954, -4.204, 11.366], [-7.904, -15.374, 11.359], [-3.952, -15.387, 11.372], [-5.929, -8.379, 11.476], [-5.932, -2.794, 11.481], [-9.875, -8.38, 11.476], [-1.971, -2.793, 11.481], [-5.924, -13.967, 11.477], [-9.879, -13.966, 11.478], [-7.902, -6.96, 11.37], [-7.903, -1.376, 11.366], [-3.952, -6.971, 11.358], [-3.952, -1.381, 11.364], [-7.902, -12.548, 11.368], [-3.951, -12.557, 11.36], [-5.93, -6.902, 13.265], [-5.934, -1.314, 13.267], [-1.98, -6.904, 13.265], [-1.978, -1.312, 13.268], [-5.928, -12.487, 13.261], [-9.881, -12.488, 13.263], [-7.903, -11.186, 13.206], [-7.902, -5.598, 13.22], [-3.952, -11.161, 13.205], [-3.952, -5.582, 13.201], [-7.904, -16.764, 13.201], [-11.854, -16.752, 13.22], [-5.931, -9.858, 13.261], [-5.934, -4.272, 13.27], [-9.879, -9.86, 13.261], [-1.975, -4.274, 13.266], [-5.929, -15.443, 13.264], [-9.881, -15.444, 13.266], [-11.854, -5.208, 16.748], [-7.881, -2.806, 16.53], [-11.856, -0.413, 16.747], [-11.881, -10.013, 16.671], [-15.805, -7.529, 16.578], [-11.858, -14.838, 16.585], [-15.829, -12.362, 16.662], [-13.189, -7.61, 18.159], [-9.145, -5.164, 18.16], [-13.2, -2.808, 18.165], [-13.153, -12.429, 18.135], [-9.199, -9.937, 18.127], [-9.146, -0.442, 18.158], [-17.138, -14.76, 18.153], [-14.328, -5.219, 20.646], [-10.377, -2.824, 20.646], [-6.427, -0.43, 20.646], [-14.328, -10.007, 20.646], [-10.377, -7.613, 20.646], [-14.328, -14.796, 20.646], [-10.377, -12.402, 20.646], [-11.694, -5.219, 22.259], [-7.744, -2.824, 22.259], [-11.694, -0.43, 22.259], [-11.694, -10.007, 22.259], [-15.645, -7.613, 22.259], [-11.694, -14.796, 22.259], [-15.645, -12.402, 22.259], [-13.011, -7.613, 24.657], [-9.06, -5.219, 24.657], [-13.011, -2.824, 24.657], [-13.011, -12.402, 24.657], [-9.06, -10.007, 24.657], [-9.06, -0.43, 24.657], [-16.962, -14.796, 24.657], [-14.328, -5.219, 26.27], [-10.377, -2.824, 26.27], [-6.427, -0.43, 26.27], [-14.328, -10.007, 26.27], [-10.377, -7.613, 26.27], [-14.328, -14.796, 26.27], [-10.377, -12.402, 26.27]]}, "structure_relaxed_by_DFT": {"cell_angstrom": [[-7.901, 0.0, 0.0], [-3.951, -16.761, 0.0], [0.0, 0.0, 31.77]], "elements": ["O", "O", "O", "O", "O", "O", "Th", "Th", "Th", "Th", "Th", "Th", "O", "O", "O", "O", "O", "O", "O", "O", "O", "O", "O", "O", "Th", "Th", "Th", "Th", "Th", "Th", "O", "O", "O", "O", "O", "O", "O", "O", "O", "O", "O", "O", "Th", "Th", "Th", "Th", "Th", "Th", "O", "O", "O", "O", "O", "O", "O", "O", "O", "O", "O", "O", "Th", "Th", "Th", "Th", "Th", "Th", "O", "O", "O", "O", "O", "O", "O", "O", "O", "O", "O", "O", "Th", "Th", "Th", "Th", "Th", "Th", "O", "O", "O", "O", "O", "O", "Bi", "Bi", "Bi", "Bi", "Bi", "Bi", "Bi", "Bi", "Bi", "Bi", "Bi", "Bi", "Bi", "Bi", "Bi", "Bi", "Bi", "Bi", "Bi", "Bi", "Bi", "Bi", "Bi", "Bi", "Bi", "Bi", "Bi", "Bi", "Bi", "Bi", "Bi", "Bi", "Bi", "Bi", "Bi", "Bi", "Bi", "Bi", "Bi", "Bi", "Bi", "Bi"], "positions_angstrom": [[-5.926, -6.901, 5.5], [-5.926, -1.314, 5.5], [-1.975, -6.901, 5.5], [-1.975, -1.314, 5.5], [-5.926, -12.488, 5.5], [-9.876, -12.488, 5.5], [-7.9, -11.173, 5.588], [-7.9, -5.586, 5.588], [-3.95, -11.173, 5.588], [-3.95, -5.586, 5.588], [-7.9, -16.76, 5.588], [-11.851, -16.76, 5.588], [-5.926, -9.858, 5.5], [-5.926, -4.271, 5.5], [-9.876, -9.858, 5.5], [-1.975, -4.271, 5.5], [-5.926, -15.445, 5.5], [-9.876, -15.445, 5.5], [-7.901, -9.792, 7.403], [-7.901, -4.206, 7.403], [-3.95, -9.792, 7.403], [-3.95, -4.206, 7.403], [-7.901, -15.379, 7.403], [-3.95, -15.379, 7.403], [-5.925, -8.38, 7.338], [-5.925, -2.793, 7.338], [-9.876, -8.38, 7.338], [-1.975, -2.793, 7.338], [-5.925, -13.967, 7.338], [-9.876, -13.967, 7.338], [-7.901, -6.968, 7.403], [-7.901, -1.381, 7.403], [-3.95, -6.968, 7.403], [-3.95, -1.381, 7.403], [-7.901, -12.554, 7.403], [-3.95, -12.554, 7.403], [-5.926, -6.984, 9.384], [-5.926, -1.397, 9.384], [-1.975, -6.984, 9.384], [-1.975, -1.397, 9.384], [-5.926, -12.57, 9.384], [-9.876, -12.57, 9.384], [-7.901, -11.174, 9.384], [-7.901, -5.587, 9.384], [-3.95, -11.174, 9.384], [-3.95, -5.587, 9.384], [-3.95, 0.0, 9.384], [0.0, 0.0, 9.384], [-5.926, -9.777, 9.384], [-5.926, -4.19, 9.384], [-9.876, -9.777, 9.384], [-1.975, -4.19, 9.384], [-5.926, -15.364, 9.384], [-9.876, -15.364, 9.384], [-7.886, -9.785, 11.342], [-7.847, -4.205, 11.396], [-3.966, -9.794, 11.357], [-4.009, -4.197, 11.383], [-7.883, -15.37, 11.348], [-3.977, -15.38, 11.37], [-5.928, -8.388, 11.418], [-5.931, -2.794, 11.377], [-9.877, -8.403, 11.403], [-1.972, -2.794, 11.421], [-5.926, -13.945, 11.403], [-9.879, -13.96, 11.418], [-7.926, -6.968, 11.369], [-7.846, -1.383, 11.396], [-3.933, -6.977, 11.348], [-4.01, -1.39, 11.384], [-7.916, -12.554, 11.357], [-3.935, -12.563, 11.341], [-5.925, -6.819, 13.201], [-5.936, -1.426, 13.514], [-1.986, -6.923, 13.282], [-1.972, -1.302, 13.192], [-5.907, -12.472, 13.2], [-9.887, -12.525, 13.279], [-7.908, -11.168, 13.197], [-7.971, -5.635, 13.234], [-3.957, -11.18, 13.196], [-3.917, -5.624, 13.203], [-7.868, -16.725, 13.203], [-11.921, -16.714, 13.234], [-5.937, -9.823, 13.279], [-5.932, -4.163, 13.511], [-9.858, -9.876, 13.2], [-1.973, -4.286, 13.193], [-5.937, -15.425, 13.284], [-9.874, -15.53, 13.198], [-10.747, -5.288, 16.422], [-6.456, -2.8, 15.268], [-10.747, -0.331, 16.419], [-10.867, -9.941, 16.343], [-14.739, -7.886, 16.036], [-10.79, -14.49, 16.043], [-14.817, -12.444, 16.335], [-12.228, -7.629, 17.836], [-7.862, -5.306, 17.369], [-12.15, -2.808, 17.602], [-12.149, -12.336, 17.836], [-8.193, -10.045, 17.83], [-7.866, -0.308, 17.377], [-16.177, -14.751, 17.837], [-13.453, -5.203, 20.054], [-9.503, -2.809, 20.054], [-5.552, -0.414, 20.054], [-13.453, -9.992, 20.054], [-9.503, -7.597, 20.054], [-13.453, -14.78, 20.054], [-9.503, -12.386, 20.054], [-10.82, -5.203, 21.667], [-6.869, -2.809, 21.667], [-10.82, -0.414, 21.667], [-10.82, -9.992, 21.667], [-14.77, -7.597, 21.667], [-10.82, -14.78, 21.667], [-14.77, -12.386, 21.667], [-12.136, -7.597, 24.065], [-8.186, -5.203, 24.065], [-12.136, -2.809, 24.065], [-12.136, -12.386, 24.065], [-8.186, -9.992, 24.065], [-8.186, -0.414, 24.065], [-16.087, -14.78, 24.065], [-13.453, -5.203, 25.678], [-9.503, -2.809, 25.678], [-5.552, -0.414, 25.678], [-13.453, -9.992, 25.678], [-9.503, -7.597, 25.678], [-13.453, -14.78, 25.678], [-9.503, -12.386, 25.678]]}, "notes_on_the_results": {"warnings": ["The ceramic's top, from which the height is taken, is at its highest O, and 0.24 Å above the bare face's. Of the atoms in its outer 1 Å, 2 of 12 O have risen by 0.24 Å. The rest have kept their heights within 0.1 Å.", "To fit the cell, the film's area is enlarged by over 5%. The metal's surface energy is that strained film's. The comparison with measurements used unstrained ones, so it doesn't test this one.", "The work to part, the contact angle and any cap on the work of adhesion are the strained film's too. A thick film or a drop would shed the strain, and its values would need a less strained cell."]}, "run_times": ["search of a film's placings with PET-MAD (132 atoms): 195 s on 16 vCPUs (AMD EPYC).", "r²SCAN+rVV10 relaxation of a slab, 5 runs (42 to 132 atoms): 41 to 950 s each on 16 vCPUs (AMD EPYC, Intel Xeon).", "r²SCAN+rVV10 relaxation of a joined cell (132 atoms): 1,269 s on 16 vCPUs (AMD EPYC).", "r²SCAN+rVV10 relaxation of a bare slab, 2 runs (90 atoms): 190 to 819 s each on 16 vCPUs (AMD EPYC, Intel Xeon).", "r²SCAN+rVV10 relaxation of a bare film in the DFT code, 2 runs (42 atoms): 79 to 789 s each on 16 vCPUs (AMD EPYC, Intel Xeon).", "r²SCAN+rVV10 single point of a crystal (3 atoms): 14 s on 16 vCPUs (Intel Xeon).", "HSE06 single point of a crystal (3 atoms): 13 s on 16 vCPUs (Intel Xeon).", "r²SCAN+rVV10 single point of a joined cell (132 atoms): 105 s on 16 vCPUs (AMD EPYC).", "r²SCAN+rVV10 relaxation of a metal's crystal and slab, 4 runs (2 to 8 atoms): 14 to 64 s each on 16 vCPUs (AMD EPYC, Intel Xeon)."]}